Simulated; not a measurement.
{"formula": "Ca2BN", "space_group": "C2/m", "property": "electric field gradients and quadrupole couplings", "method": {"name": "r²SCAN+rVV10", "program": "dft", "known_error": "In our tests on 74 crystals, 83 quadrupole couplings of various elements lay typically 10% from the measured ones, and within 25% four times in five, though small ones can be far off."}, "notes": ["The gradients are for atoms at rest. Vzz is the tensor's principal value of largest size. A coupling is the size of eQVzz/h, for the isotope's tabulated quadrupole moment Q (Stone, IAEA, INDC(NDS)-0833, 2021). A site's number counts its element's sites in the structure's order."], "caution": "Some of these results are doubtful; see the notes after them.", "values": {"sites": {"Ca1": {"Vzz_1e21_V_per_m2": -0.9, "asymmetry": 0.8, "isotope": "43Ca", "quadrupole_coupling_size_MHz": 0.89, "highest_NQR_line_MHz": 0.178}, "Ca2": {"Vzz_1e21_V_per_m2": 1.9, "asymmetry": 0.94, "isotope": "43Ca", "quadrupole_coupling_size_MHz": 1.88, "highest_NQR_line_MHz": 0.364}, "B": {"Vzz_1e21_V_per_m2": -2.48, "asymmetry": 0.16, "Vzz_axis": "towards a neighbouring N", "isotope": "11B", "quadrupole_coupling_size_MHz": 2.43, "highest_NQR_line_MHz": 1.22}, "N": {"Vzz_1e21_V_per_m2": -1.95, "asymmetry": 0.36, "isotope": "14N", "quadrupole_coupling_size_MHz": 0.964, "highest_NQR_line_MHz": 0.809}}}, "structure": {"cell": {"a": 12.799, "b": 3.542, "c": 9.267, "beta": 131.76}, "sites": [["Ca", "4i", 0.061, 0, 0.3482], ["Ca", "4i", 0.2911, 0, 0.8847], ["B", "4i", 0.426, 0, 0.3877], ["N", "4i", 0.3749, 0, 0.1999]], "relaxed_in": "r²SCAN+rVV10", "starting_structure": "a calculated one, made by putting other elements into a structure from the Materials Project or the Crystallography Open Database and relaxing it with the learned potential PET-OMat"}, "ground_state": {"method": "r²SCAN+rVV10", "program": "dft", "energy_above_hull_meV_per_atom": 18, "magnetic_order": "none"}, "notes_on_the_results": {"notes": ["By Löwdin's projections, B's p orbital along the axis of Vzz holds 0.86 electrons, and the two across it 0.81 each on average. These counts move charge from anions to cations, so they compare only between sites with like neighbours, and to about 0.03 electron. In our tests an imbalance of under 0.2 electron followed the gradient poorly.", "At Ca1, Ca2 and N, a coarser mesh of k-points may change the gradient by up to a quarter, or by 0.04 × 10²¹ V/m² where it is small.", "Where the asymmetry is near 1, Vzz's sign and axis say little."]}, "run_times": {"this_property": ["r²SCAN+rVV10 single point with electric field gradients, 2 runs (8 atoms): 12 s (1,296 k-points) and 19 s (2,700 k-points) on 16 vCPUs (AMD EPYC).", "r²SCAN+rVV10 single point (8 atoms, 648 k-points): 13 s on 16 vCPUs (AMD EPYC).", "Together these used 12 vCPU-minutes."]}}